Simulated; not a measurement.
{"property": "binding of a point defect to a dislocation", "host": "Si", "host_structure": "diamond-cubic", "dislocation": "90° Shockley partial", "burgers_vector": "1/6⟨112⟩, 2.22 Å long", "line": "⟨110⟩", "glide_plane": "{111}", "form": "glide set, with the double-period reconstruction", "defect": "N in place of Si", "series": ["Substitutes for Si, and its vacancy, at the 90° Shockley partial (double period) in Si, by defect", "N in place of Si at the dislocations of Si, by dislocation", "Substitutional N at the 90° Shockley partial (double period) in diamond-cubic elements, by host"], "definition": "The defect's energy in the perfect crystal less that at its best place found at the core, each over the same cell without it, so that a positive value means attraction. The defect is defined by the atoms added and removed, and may take any shape. The main value has the Fermi level at the middle of each method's own gap, and on each side the charge that HSE06 makes stable there, among those found. The cores' own bands keep their filling.", "cell": "A periodic cell of 576 atoms, 15.4 Å long along the line, has two straight dislocations of opposite sign, joined by a ribbon of intrinsic stacking fault. Each lies 19 Å from the nearest other, and the cell was strained to cancel its mean stress, except along the line. One dislocation takes the defect.", "method": "Plane-wave PAW DFT in our DFT code, at 0 K, with no vibrations or spin–orbit coupling. Every run has a cutoff of 330 eV (the middle of its fade, and below the program's default for many elements) and Gaussian smearing of 0.01 eV. r²SCAN relaxed the structures, at its own lattice. The values in HSE06 and a dielectric-dependent r²SCAN hybrid (8.5% exact exchange, which is 1/ε∞ in r²SCAN) are single points on those. Each supercell's energy follows our DFT code's search for lower electronic states, magnetic ones included. The reference is a perfect supercell of 576 atoms with the same length along the line. Forces are under 0.02 eV/Å, at the k-point (¼, ¼, ¼). Charged cells have Kumagai and Oba's correction, with r²SCAN's static permittivity (a mean of 11.7), and the two cells are aligned by the potential at the atoms farthest from the cores. A charge counts only where our own test finds its carriers bound to the defect, and not spread through the cell or along a core. A carrier that only a hybrid's own relaxation would trap is missed.", "search": "At the core the learned potential PET-MAD made 79 relaxations, from unlike sites and from random leaps. At each charge of the main search another learned potential relaxed 59 starts. DFT relaxed 15 structures: the lowest of those and some sites picked for their strain or bonding, and at other charges its own lowest and some with a bond opened. The perfect crystal was searched likewise, with 10 in DFT.", "known_errors": "This kind of calculation missed its small check against measurements. In Si, r²SCAN binds neutral O 44% and neutral B 90% more strongly than measured, and neutral Au 53% more weakly, though measurements average over sites. A weaker check of sites, mostly against images of nitride alloys, passed with 9 of 10: in eight cases in GaN, AlN and diamond (four from one experiment) r²SCAN puts the solute on the observed side of the core, as its size alone would, and in GaN it picks the dislocation that gathers more Al, but not the one that gathers more Mg. Binding energies in other hosts, and the charge levels, are unchecked. In 15 repeats, a cell with 1.8 times the atoms changed r²SCAN's binding by 0.025 eV (3%) on average, and by up to 0.08 eV (20%) for a charged dopant in GaAs. In 5, a longer line changed it by 0.016 eV (1%) on average. In 29 random cases, two searches from different seeds, one twice as wide and neither with exchanges of atoms, gave main values within 0.05 eV in 25. For a vacancy and an interstitial in SiC they differed by 0.6 and 0.7 eV (19 and 66%). In 6 cases the energy at some charge differed by over 0.1 eV, so the other charges and the levels are less sure. On 67 bindings in 14 semiconductors, r²SCAN in VASP differed by 0.024 eV (2%) on average, and at most by 0.18 eV (43%), for Cu in InP. That leaves out five in which VASP ended in another spin state, and those in which it gave no value. In 58 tests of r²SCAN, PBEsol and RPBE on small cells, these settings gave forces within 0.5% of those at 600 eV with the default cores.", "charge": {"at_the_core": 0, "in_the_perfect_crystal": 0}, "binding_energy_eV": {"r²SCAN": 1.23, "HSE06": 1.27, "dielectric-dependent r²SCAN hybrid": 1.27}, "agreement": "All find attraction. They span 0.04 eV, or 3% of their mean size.", "by_charge": {"+1": {"r²SCAN at the core": "4 Si at 1.94–2.02 Å, 0.0 μB", "r²SCAN in the perfect crystal": "4 Si at 2.02–2.03 Å, 0.0 μB", "binding_eV": {"r²SCAN": 1.21, "HSE06": 1.26}}, "0": {"r²SCAN at the core": "3 Si at 1.80–1.82 Å, 1.0 μB", "r²SCAN in the perfect crystal": "3 Si at 1.84 Å, 1.0 μB", "binding_eV": {"r²SCAN": 1.23, "HSE06": 1.27}}, "−1": {"r²SCAN at the core": "3 Si at 1.78–1.80 Å, 0.0 μB", "r²SCAN in the perfect crystal": "3 Si at 1.82–1.83 Å, 0.0 μB", "binding_eV": {"r²SCAN": 1.44, "HSE06": 1.51}}, "−3": {"r²SCAN at the core": "not calculated", "r²SCAN in the perfect crystal": "leaves electrons in a band"}}, "charge_levels": {"about": "Transitions between the charges that count, in eV above the perfect crystal's valence edge, so with no shallow, hydrogen-like ones. HSE06 has only the charges that r²SCAN makes stable in or near its gap, at the core or in the crystal. The core's are given only within the window in which the clean core stays neutral, as judged by the clean array's bands and by opening a bond to trap two carriers.", "r²SCAN": {"crystal's_gap": 0.77, "in_the_perfect_crystal": {"+1/0": 0.14, "0/−1": 0.68}, "window": [0.07, 0.59], "at_the_core": {"+1/0": 0.12, "0/−1": 0.47}, "binding_eV_with_the_Fermi_level_at_the_window's_ends": [1.21, 1.35]}, "HSE06": {"crystal's_gap": 1.15, "in_the_perfect_crystal": {"+1/0": 0.45, "0/−1": 0.94}, "window": [0.09, 0.97], "at_the_core": {"+1/0": 0.44, "0/−1": 0.7}, "binding_eV_with_the_Fermi_level_at_the_window's_ends": [1.26, 1.51]}}, "by_place": {"about": "r²SCAN's binding at each unlike place that it relaxed, with the charge +1 there and in the perfect crystal. It leaves out 2 where the defect didn't hold that charge or the other dislocation changed, which may be lower.", "columns": ["x from the core's middle (Å)", "y", "the clean site's volume (% over the crystal's)", "nearest atoms", "binding (eV)"], "rows": [[-2.2, -3.6, -5.9, "4 Si at 1.94–2.02 Å", 1.21], [1.1, -3.6, -5.3, "4 Si at 1.94–2.03 Å", 1.0], [1.3, -3.8, -5.0, "3 Si at 1.81–1.82 Å", 0.97], [-11.0, -8.9, 0.1, "4 Si at 2.02–2.03 Å", -0.01, "between the dislocations"]]}, "structures_in_r²SCAN": {"about": "Of the main states. Atoms are given in Å from the guest, with z along the line, and at the core y normal to {111}. The crystal's nearest neighbours are 2.36 Å apart. A Löwdin charge depends on its basis, and suits only a comparison of the two places.", "clean_core": {"period_ang": 7.7, "in_7.70_ang_of_line": {"rings_of_3_4_5_or_7_atoms": {"5": 4, "7": 8}, "atoms_without_their_four_usual_neighbours": {}}, "shortest_and_longest_bonds_ang": {"Si–Si": [2.31, 2.46]}, "least_and_greatest_bond_angle_deg": [94, 134]}, "at_the_core": {"ang_from_the_core's_middle": 4.1, "side": "the extra half-plane's (compressed)", "clean_site's_Voronoi_volume_percent_over_the_crystal's": -5.0, "clean_site's_neighbours": {"Si": 4}, "electron's_potential_energy_at_the_clean_site_over_the_far_atoms'_eV": 0.16, "nearest_atoms": "3 Si at 1.80–1.82 Å", "ang_off_its_site": 0.64, "host_atoms_that_moved_over_0.3_bonds": 0, "Lowdin_charge_e": -0.88, "moment_added_to_the_cell_muB": 1.0, "guest's_Hirshfeld_moment_muB": 0.05, "atoms": ["N 0.00 0.00 0.00", "Si -0.17 -1.77 0.27", "Si -1.02 0.86 -1.21", "Si 1.60 0.82 0.26", "Si -1.44 1.23 2.59", "Si 0.86 -2.82 -1.56", "Si 2.94 0.29 -1.59", "Si -0.73 3.20 -0.81", "Si -0.26 0.25 -3.36", "Si 1.44 3.20 0.14", "Si 0.81 -2.69 2.24", "Si -2.36 -2.70 0.34", "Si 2.82 0.29 2.24", "Si -3.34 0.32 -1.46", "Si 3.05 -2.04 -1.61", "Si -0.24 -2.07 -3.48", "Si 1.86 1.12 -3.51", "Si -3.49 0.26 2.29"]}, "in_the_perfect_crystal": {"nearest_atoms": "3 Si at 1.84 Å", "ang_off_its_site": 0.58, "host_atoms_that_moved_over_0.3_bonds": 0, "Lowdin_charge_e": -0.86, "moment_added_to_the_cell_muB": 1.0, "guest's_Hirshfeld_moment_muB": 0.07, "relaxation_volume_from_the_cell's_pressure_ang3": -18.7, "atoms": ["N 0.00 0.00 0.00", "Si -1.64 -0.78 -0.33", "Si 1.11 -0.78 1.25", "Si 0.19 1.80 -0.33", "Si 1.47 -1.04 -2.55", "Si 0.24 -0.17 3.36", "Si -3.04 -0.17 1.48", "Si -0.85 2.92 1.48", "Si -0.80 2.80 -2.30", "Si -2.91 -0.18 -2.30", "Si -1.84 -3.20 -0.46", "Si 2.40 2.80 -0.46", "Si 1.32 -3.20 1.36", "Si 3.46 -0.18 1.36", "Si -3.08 2.18 1.50", "Si 0.25 2.18 3.42", "Si -1.97 -0.96 3.42"]}}, "run_times": ["r²SCAN relaxation of the host alone in the dipole's cell, with a search for lower electronic states, in our DFT code (576 atoms): 339 s on 32 vCPUs (AMD EPYC).", "a search of a defect's sites and shapes, with the learned potential PET-MAD, 2 runs (576 atoms): 211 to 281 s each on 16 vCPUs (AMD EPYC, Intel Xeon).", "r²SCAN relaxation of the defect in the dipole's cell, with a search for lower electronic states, in our DFT code, 15 runs (576 atoms): 449 to 3,563 s each on 32 vCPUs (AMD EPYC, Intel Xeon).", "relaxations with a learned potential, and not DFT, 8 runs (576 atoms): 5 to 17 s each on one shared H100.", "r²SCAN relaxation of the host after the guest has left, in the dipole's cell, with a search for lower electronic states, in our DFT code (576 atoms): 28 s on one H100.", "HSE06 single point of the defect in the dipole's cell, with a search for lower electronic states, in our DFT code, 3 runs (576 atoms): 42 to 46 s each on one H200.", "HSE06 single point of the host alone in the dipole's cell, with a search for lower electronic states, in our DFT code (576 atoms): 44 s on one H200.", "r²SCAN relaxation of carriers that the clean core traps, in the dipole's cell, with a search for lower electronic states, in our DFT code, 2 runs (576 atoms): 328 to 339 s each on 32 vCPUs (AMD EPYC).", "dielectric-dependent r²SCAN hybrid single point of the defect in the dipole's cell, with a search for lower electronic states, in our DFT code (576 atoms): 57 s on one H200.", "dielectric-dependent r²SCAN hybrid single point of the host alone in the dipole's cell, with a search for lower electronic states, in our DFT code (576 atoms): 54 s on one H200.", "r²SCAN relaxation of the host alone in the perfect supercell, with a search for lower electronic states, in our DFT code (576 atoms): 321 s on 32 vCPUs (AMD EPYC).", "r²SCAN relaxation of the defect in the perfect supercell, with a search for lower electronic states, in our DFT code, 9 runs (576 atoms): 474 to 1,678 s each on 32 vCPUs (AMD EPYC, Intel Xeon).", "r²SCAN relaxation of the defect in the perfect supercell, with a search for lower electronic states, in our DFT code (576 atoms): 26 s on one H100.", "HSE06 single point of the defect in the perfect supercell, with a search for lower electronic states, in our DFT code, 3 runs (576 atoms): 45 to 51 s each on one H200.", "HSE06 single point of the host alone in the perfect supercell, with a search for lower electronic states, in our DFT code (576 atoms): 47 s on one H100.", "dielectric-dependent r²SCAN hybrid single point of the defect in the perfect supercell, with a search for lower electronic states, in our DFT code (576 atoms): 61 s on one H200.", "dielectric-dependent r²SCAN hybrid single point of the host alone in the perfect supercell, with a search for lower electronic states, in our DFT code (576 atoms): 56 s on one H200."]}